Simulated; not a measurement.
{"formula": "V6Mo3Cr", "space_group": "P2_1/m", "property": "electric field gradients and quadrupole couplings", "method": {"name": "r²SCAN", "program": "dft", "known_error": "In our tests on 74 crystals, none a known magnet or with a U, 83 quadrupole couplings lay typically 10% from the measured ones, but small ones can be far off, and in four salts with nearly degenerate d orbitals Fe's Mössbauer splittings were mostly 1.6 to 3 times too large."}, "notes": ["The gradients are for atoms at rest. Vzz is the tensor's principal value of largest size. A coupling is the size of eQVzz/h, for the isotope's tabulated quadrupole moment Q (Stone, IAEA, INDC(NDS)-0833, 2021). A site's number counts its element's sites in the structure's order.", "The gradients are those of the magnetic state, whose order, uneven filling of the orbitals or slight distortion can give a site a gradient or an asymmetry that the structure's symmetry forbids. Where it makes a site's atoms differ, the largest is given. An NQR line leaves out the hyperfine field of that order, which would split it.", "The remaining notes are on the crystal's structure and ground state.", "r²SCAN puts the magnetic metals Cr, Fe and Co too low in energy beside many of their compounds, so one that has been made can seem unstable, most of all where that element is among its competing phases.", "r²SCAN can give a metal moments that are too large, or that the real one lacks, and can choose the wrong order."], "caution": "Some of these results are doubtful; see the notes after them.", "values": {"sites": {"V1": {"Vzz_1e21_V_per_m2": 0.59, "asymmetry": 0.27, "Vzz_axis": "along its bonds to Cr and V", "isotope": "51V", "quadrupole_coupling_size_MHz": 0.738, "highest_NQR_line_MHz": 0.157}, "V2": {"Vzz_1e21_V_per_m2": 0.65, "asymmetry": 0.29, "Vzz_axis": "at 26° to its shortest bond (to V)", "isotope": "51V", "quadrupole_coupling_size_MHz": 0.812, "highest_NQR_line_MHz": 0.173}, "V3": {"Vzz_1e21_V_per_m2": -0.51, "asymmetry": 0.73, "Vzz_axis": "along its bonds to Cr and Mo", "isotope": "51V", "quadrupole_coupling_size_MHz": 0.639, "highest_NQR_line_MHz": 0.129}, "V4": {"Vzz_1e21_V_per_m2": -0.31, "asymmetry": 0.7, "Vzz_axis": "towards a neighbouring Mo", "isotope": "51V", "quadrupole_coupling_size_MHz": 0.387, "highest_NQR_line_MHz": 0.079}, "V5": {"Vzz_1e21_V_per_m2": -0.57, "asymmetry": 0.58, "Vzz_axis": "at 63° to its shortest bond (to V)", "isotope": "51V", "quadrupole_coupling_size_MHz": 0.722, "highest_NQR_line_MHz": 0.149}, "V6": {"Vzz_1e21_V_per_m2": 0.55, "asymmetry": 0.38, "Vzz_axis": "along a", "isotope": "51V", "quadrupole_coupling_size_MHz": 0.698, "highest_NQR_line_MHz": 0.147}, "Mo1": {"Vzz_1e21_V_per_m2": 2.12, "asymmetry": 0.7, "isotope": "95Mo", "quadrupole_coupling_size_MHz": 1.13, "highest_NQR_line_MHz": 0.313}, "Mo2": {"Vzz_1e21_V_per_m2": -2.07, "asymmetry": 0.98, "isotope": "95Mo", "quadrupole_coupling_size_MHz": 1.1, "highest_NQR_line_MHz": 0.293}, "Mo3": {"Vzz_1e21_V_per_m2": -1.84, "asymmetry": 0.41, "isotope": "95Mo", "quadrupole_coupling_size_MHz": 0.977, "highest_NQR_line_MHz": 0.284}, "Cr": {"Vzz_1e21_V_per_m2": 0.35, "asymmetry": 0.06, "isotope": "53Cr", "quadrupole_coupling_size_MHz": 1.27, "highest_NQR_line_MHz": 0.635}}}, "structure": {"cell": {"a": 7.418, "b": 4.225, "c": 9.188, "beta": 106.24}, "sites": [["V", "2e", 0.0497, 0.25, 0.3974], ["V", "2e", 0.1485, 0.25, 0.7059], ["V", "2e", 0.2442, 0.25, 1.0008], ["V", "2e", 0.4504, 0.25, 0.6008], ["V", "2e", 0.6514, 0.25, 0.1968], ["V", "2e", 0.8544, 0.25, 0.803], ["Mo", "2e", 0.3461, 0.25, 0.2999], ["Mo", "2e", 0.5492, 0.25, 0.8992], ["Mo", "2e", 0.757, 0.25, 0.4964], ["Cr", "2e", 0.9504, 0.25, 0.0975]], "relaxed_in": "r²SCAN", "starting_structure": "a calculated one from the Alexandria database"}, "ground_state": {"method": "r²SCAN", "program": "dft", "energy_above_hull_meV_per_atom": 31, "magnetic_order": "ferrimagnetic"}, "notes_on_the_results": {"notes": ["At V1, a coarser mesh of k-points changes the gradient by 6%.", "At V3, a coarser mesh of k-points changes the gradient by 5%.", "At V4, a coarser mesh of k-points changes the gradient by 11%.", "At V5, a coarser mesh of k-points changes the gradient by 7%.", "By Löwdin's projections, V1's d orbitals hold 3.97 electrons, and dxy + dx²−y² − (dxz + dyz)/2 − dz² is +0.10, with z along the axis of Vzz; V2's d orbitals hold 3.94 electrons, and dxy + dx²−y² − (dxz + dyz)/2 − dz² is +0.07, with z along the axis of Vzz; V5's d orbitals hold 3.96 electrons, and dxy + dx²−y² − (dxz + dyz)/2 − dz² is −0.02, with z along the axis of Vzz. These counts move charge from anions to cations, so they compare only between sites with like neighbours, and to about 0.03 electron. A positive imbalance makes Vzz more positive, but uneven p orbitals, which aren't counted, often outweigh it.", "At Mo1, Mo2, Mo3 and Cr, a coarser mesh of k-points may change the gradient by up to a quarter, or by 0.04 × 10²¹ V/m² where it is small.", "Where the asymmetry is near 1, Vzz's sign and axis say little."]}, "run_times": {"this_property": ["r²SCAN single point with electric field gradients, 2 runs (20 atoms, spin-polarised): 2.8 min (320 k-points) and 11 min (700 k-points) on 16 vCPUs.", "r²SCAN single point (20 atoms, 320 k-points, spin-polarised): 5.7 min on 16 vCPUs (Intel Xeon).", "Together these used 5.2 vCPU-hours."]}}